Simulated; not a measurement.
{"formula": "La5Sc4Ga4", "space_group": "I4/m", "property": "magnetic ground state among collinear orders", "method": {"name": "r²SCAN", "program": "dft", "known_error": "On metals with no moment on V to Ni or in an f shell in our tests, it told rightly whether a magnet has a net moment or is an antiferromagnet in 4 of 7, gave moments to 7 of 18 that have no magnetic order, and made weak magnets' moments several times too large. Its competing phases and elements may have used any of our builds. Put on one zero, their energies agreed within 0.13 meV per atom in nine of ten, but about one magnetic run in fifty ended in another state."}, "notes": ["The moments are spins alone, and a site's is that within a sphere whose radius is about 0.4 of its atom's shortest bond.", "A label such as La1 counts that element's sites, in the structure's order.", "The polarisation is averaged over about 0.1 eV.", "r²SCAN can give a metal moments that are too large, or that the real one lacks, and can choose the wrong order."], "caution": "Some of these results are doubtful; see the notes after them.", "structure": {"cell": {"a": 12.571, "c": 4.575}, "sites": [["La", "2a", 0, 0, 0], ["La", "8h", 0.2965, 0.3664, 0], ["Sc", "8h", 0.1043, 0.5788, 0], ["Ga", "8h", 0.0569, 0.2587, 0]], "relaxed_in": "r²SCAN", "starting_structure": "a calculated one from the Alexandria database"}, "values": {"magnetic_order": "ferromagnetic", "kind_of_order_is_decided_in_this_method": false, "net_moment_μB_per_formula_unit": 5.75, "magnetisation_T": 0.19, "site_moments_μB": {"La1": 0.22, "La2": 0.25, "Sc": 0.42, "Ga": -0.05}, "spin_polarisation_at_fermi_level_percent": 46, "list_of_orders": [{"order": "parallel spins", "energy_meV_per_magnetic_atom": 0}, {"order": "parallel spins (0.2 μB on only 2/5 of the La and 0.4 μB on only 3/4 of the Sc)", "energy_meV_per_magnetic_atom": 3.7}, {"order": "spins opposed in none of the Sc–Sc pairs at 3.26 Å, 1/3 of the La2–Sc pairs at 3.59 Å, 2/3 at 3.60 Å and 2/3 at 5.09 Å (0.2 μB on only 4/5 of the La and 0.3 μB on only 3/4 of the Sc)", "energy_meV_per_magnetic_atom": 4.0}, {"order": "spins opposed in all of the Sc–Sc pairs at 3.26 Å, none of the La2–Sc pairs at 3.59 Å, all at 3.60 Å and all at 5.09 Å (0.2 μB on only 4/5 of the La and 0.1 μB on Sc)", "energy_meV_per_magnetic_atom": 15.5}]}, "ground_state": {"method": "r²SCAN", "program": "dft", "energy_above_hull_meV_per_atom": 51}, "notes_on_the_results": {"notes": ["By their coarse meshes of k-points, the list's energies can be several meV off.", "The magnetic order is undecided, since the lowest states are too close to rank with confidence. One of them has a net moment of 2.0 μB per formula unit, and the values are for another.", "This is the lowest state found from 72 collinear starts. The list's distances and energies, per La or Sc atom, are from rougher runs with fewer k-points, on the structure relaxed from parallel spins. With the two compared states relaxed and with the full k-points, the best other state (spins opposed in none of the Sc–Sc pairs at 3.26 Å, none of La2–Sc at 3.59 Å, half at 3.60 Å and half at 5.09 Å) lies 3.0 meV per La or Sc atom higher. The list leaves out further states, from +4.0 up."]}}